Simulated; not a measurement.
{"formula": "CoV2O6", "space_group": "C2/m", "property": "magnetic ground state among collinear orders", "method": {"name": "r²SCAN+U (U = 2.3 eV on Co and 1 eV on V)", "program": "dft", "known_error": "On oxides and halides with a U in our tests, it told rightly whether a magnet has a net moment or is an antiferromagnet in 158 of 184, missed measured ordered moments by 0.3 μB on average, and gave an order to 10 of 11 that really have none. Its competing phases and elements may have used any of our builds. Put on one zero, their energies agreed within 0.13 meV per atom in nine of ten, but about one magnetic run in fifty ended in another state."}, "notes": ["The moments are spins alone, and a site's is that within a sphere whose radius is about 0.4 of its atom's shortest bond.", "A crystal with this formula and space group has been made, but this one began from another, predicted structure, and needn't have the same arrangement of atoms.", "In our tests on oxides, the gap in r²SCAN with a U missed measured ones by 0.5 eV on average, and was about as often too wide as too narrow."], "caution": "Some of these results are doubtful; see the notes after them.", "values": {"magnetic_order": "antiferromagnetic", "kind_of_order_is_decided_in_this_method": true, "net_moment_μB_per_formula_unit": 0.0, "site_moments_μB": {"Co": [2.57, -2.57], "V": [0.05, -0.05]}, "list_of_orders": [{"order": "the ground state's order (spins opposed in none of the Co–Co pairs at 3.47 Å, none at 4.95 Å and all at 6.70 Å)", "energy_meV_per_magnetic_atom": -0.5}, {"order": "parallel spins", "energy_meV_per_magnetic_atom": 0}, {"order": "spins opposed in none of the Co–Co pairs at 3.47 Å, all at 4.95 Å and all at 6.70 Å", "energy_meV_per_magnetic_atom": 0.3}, {"order": "spins opposed in none of the Co–Co pairs at 3.47 Å, all at 4.95 Å and none at 6.70 Å", "energy_meV_per_magnetic_atom": 0.5}, {"order": "spins opposed in all of the Co–Co pairs at 3.47 Å, half at 4.95 Å and all at 6.70 Å", "energy_meV_per_magnetic_atom": 1.2}]}, "measured": ["The measured ordered moment of its Co atoms is 4.77 μB, including a large orbital part, at 4 K, by neutron diffraction, on a powder (Markkula et al., Journal of Solid State Chemistry, 2012). The order that was measured isn't listed here, so this moment says nothing for or against the calculated order.", "An ordered moment that is measured by neutrons includes the orbital part, and in an antiferromagnet is lowered by zero-point fluctuations of the spins, while a calculated one is the spin within a sphere.", "Measured: saturation moment per atom 0.5 μB (powder, in a saturating field, 2 K, SQUID-VSM)."], "structure": {"cell": {"a": 9.269, "b": 3.465, "c": 6.696, "beta": 110.89}, "sites": [["Co", "2a", 0, 0, 0], ["V", "4i", 0.1971, 0, 0.6606], ["O", "4i", 0.0406, 0, 0.7282], ["O", "4i", 0.3064, 0, 0.4341], ["O", "4i", 0.3499, 0, 0.888]], "relaxed_in": "r²SCAN+U (U = 2.3 eV on Co and 1 eV on V)", "starting_structure": "a calculated one from the Alexandria database"}, "ground_state": {"method": "r²SCAN+U", "program": "dft", "energy_above_hull_meV_per_atom": 0}, "notes_on_the_results": {"notes": ["By their coarse meshes of k-points, the list's energies can be several meV off.", "The crystal's relaxation moved far from the starting structure.", "Spins are parallel out to 4.95 Å, and opposed in all of the Co–Co pairs at 6.70 Å and in all at 6.87 Å. The spins form alternating (001) layers, 6.3 Å apart.", "This is the lowest state found from 13 collinear starts. The list's distances and energies, per Co, are from rougher runs with fewer k-points, on the structure relaxed from parallel spins. With the full k-points, and relaxed only where that promised a gain, this state lies 0.5 meV per Co below parallel spins. Relaxing this order promised next to no gain, so its structure is the one to which the parallel start relaxed. The list leaves out further states, from +0.8 up.", "The electrons with a U may settle in several states, and this is the lowest that a search found in this cell."]}}